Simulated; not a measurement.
{"formula": "CaFeOSe", "space_group": "Pnma", "property": "phonon spectrum", "method": {"name": "harmonic phonons by finite displacements in r²SCAN", "program": "The DFT code for the forces and phonopy 4.13 for the interpolation, with our own scripts for the force constants and sums", "known_error": "In our tests of r²SCAN on magnetic insulators, mostly with a U, the highest optical frequency at Γ, without any longitudinal shift, was typically 1% from the measured one and at worst 35% (17 crystals), and the entropy, which lacks the spins' part, up to 22% too low (4)."}, "notes": ["The force constants are from frozen waves at 8 distinct wavevectors, on a superlattice that is at least 7 Å across.", "The LO–TO splitting is from Born charges and ε∞ found by perturbation theory with PBEsol+U, on the crystal as relaxed in PBEsol+U, with a U of 3.5 eV on Fe, so the longitudinal modes and the highest frequency are less sure than the rest.", "The optical frequencies at Γ are without the shift of the longitudinal modes.", "On a superlattice under 10 Å across the displacements may be off by 5% or more, since it has few of the long waves on which they rest.", "The sums over the modes are given whether or not the crystal survives to each temperature, and leave out anharmonicity, thermal expansion and the spins' part.", "An instability between the calculated wavevectors could be missed, as could a weak one to a uniform strain.", "The Debye temperature is that of a Debye spectrum with the same mean frequency, and can lie far from the usual one, which rests on the sound waves.", "The dispersion's lines are in the reciprocal axes of the conventional cell, and run from Γ up to the wave that doubles the primitive cell. A point with * is interpolated, which is least sure for the lowest branches, and can make a real mode imaginary. At ζ = 0 the longitudinal modes have their shift for that direction. On a superlattice under 10 Å across, a low mode with * can be off by half or more, as one was in our test of HfVGe.", "Wavevectors q are in the reciprocal axes of the conventional cell.", "The remaining notes are on the crystal's structure and ground state.", "r²SCAN can choose the wrong magnetic order, or give one to a crystal that really has none.", "r²SCAN puts the magnetic metals Cr, Fe and Co too low in energy beside many of their compounds, so this crystal's energy above the hull may be too high."], "caution": "The crystal's structure or ground state is in some doubt; see the notes after the results.", "structure": {"cell": {"a": 5.897, "b": 3.91, "c": 13.034}, "sites": [["Ca", "4c", 0.2467, 0.25, 0.0818], ["Fe", "4c", 0.1137, 0.25, 0.7928], ["O", "4c", 0.2995, 0.25, 0.6751], ["Se", "4c", 0.2432, 0.25, 0.4029]], "relaxed_in": "r²SCAN", "starting_structure": "a calculated one from the Materials Project"}, "values": {"has_imaginary_modes": false, "highest_frequency_cm-1": 613, "optical_frequencies_at_gamma_cm-1": [51, 55, 72, 74, 76, 88, 92, 95, 109, 117, 131, 132, 134, 138, 152, 155, 159, 160, 160, 167, 175, 183, 185, 187, 194, 201, 203, 207, 213, 216, 240, 244, 259, 327, 328, 342, 345, 433, 455, 494, 502, 560, 562, 569, 587], "highest_longitudinal_frequency_at_gamma_cm-1": 613, "frequencies_at_zone_boundary_cm-1": {"q = (0, 0, 1/2)": [30, 30, 40, 40, 56, 56, 72, 72, 91, 91, 94, 94, 129, 129, 141, 141, 148, 148, 152, 152, 161, 161, 173, 173, 183, 183, 192, 192, 205, 205, 215, 215, 222, 222, 272, 272, 328, 328, 344, 344, 443, 443, 510, 510, 561, 561, 589, 589], "q = (1/2, 0, 0)": [52, 52, 58, 58, 84, 84, 85, 85, 113, 113, 116, 116, 130, 130, 131, 131, 147, 147, 151, 151, 166, 166, 176, 176, 186, 186, 190, 190, 191, 191, 219, 219, 231, 231, 253, 253, 334, 334, 336, 336, 455, 455, 476, 476, 592, 592, 598, 598], "q = (1/2, 0, 1/2)": [60, 60, 67, 67, 72, 72, 81, 81, 113, 113, 116, 116, 133, 133, 136, 136, 141, 141, 149, 149, 169, 169, 173, 173, 187, 187, 190, 190, 198, 198, 214, 214, 234, 234, 252, 252, 335, 335, 336, 336, 457, 457, 475, 475, 591, 591, 599, 599], "q = (0, 1/2, 0)": [62, 62, 75, 75, 83, 83, 88, 88, 94, 94, 119, 119, 142, 142, 145, 145, 152, 152, 152, 152, 171, 171, 178, 178, 184, 184, 191, 191, 211, 211, 215, 215, 251, 251, 268, 268, 342, 342, 372, 372, 420, 420, 473, 473, 560, 560, 560, 560], "q = (0, 1/2, 1/2)": [64, 64, 71, 71, 88, 88, 88, 88, 95, 95, 119, 119, 136, 136, 147, 147, 152, 152, 156, 156, 170, 170, 175, 175, 185, 185, 192, 192, 210, 210, 216, 216, 252, 252, 267, 267, 342, 342, 372, 372, 420, 420, 474, 474, 560, 560, 560, 560], "q = (1/2, 1/2, 0)": [79, 79, 79, 79, 96, 96, 96, 96, 124, 124, 124, 124, 145, 145, 145, 145, 151, 151, 151, 151, 175, 175, 175, 175, 186, 186, 186, 186, 212, 212, 212, 212, 265, 265, 265, 265, 351, 351, 351, 351, 440, 440, 440, 440, 569, 569, 569, 569], "q = (1/2, 1/2, 1/2)": [81, 81, 81, 81, 95, 95, 95, 95, 124, 124, 124, 124, 144, 144, 144, 144, 152, 152, 152, 152, 176, 176, 176, 176, 184, 184, 184, 184, 213, 213, 213, 213, 265, 265, 265, 265, 351, 351, 351, 351, 440, 440, 440, 440, 569, 569, 569, 569]}, "dispersion_cm-1": {"(ζ, 0, 0)": {"ζ = 0": [0, 0, 0, 51, 55, 72, 74, 76, 88, 92, 95, 109, 117, 131, 132, 134, 138, 152, 155, 159, 160, 161, 167, 175, 183, 185, 187, 194, 201, 203, 213, 216, 237, 244, 250, 259, 327, 328, 342, 345, 433, 468, 494, 502, 560, 569, 587, 613], "ζ = 1/4*": [33, 33, 55, 72, 76, 77, 80, 80, 90, 91, 109, 114, 124, 126, 135, 138, 143, 145, 147, 155, 155, 167, 170, 178, 184, 187, 187, 193, 198, 202, 212, 217, 237, 239, 247, 258, 330, 330, 340, 343, 439, 467, 479, 496, 578, 579, 590, 609], "ζ = 1/2": [52, 52, 58, 58, 84, 84, 85, 85, 113, 113, 116, 116, 130, 130, 131, 131, 147, 147, 151, 151, 166, 166, 176, 176, 186, 186, 190, 190, 191, 191, 219, 219, 231, 231, 253, 253, 334, 334, 336, 336, 455, 455, 476, 476, 592, 592, 598, 598]}, "(0, ζ, 0)": {"ζ = 0": [0, 0, 0, 51, 55, 72, 74, 76, 88, 92, 95, 109, 117, 131, 132, 134, 138, 152, 159, 160, 161, 167, 170, 175, 183, 185, 194, 199, 201, 203, 207, 213, 216, 240, 244, 259, 327, 328, 345, 403, 433, 455, 494, 502, 560, 562, 569, 587], "ζ = 1/4*": [51, 54, 60, 63, 69, 71, 86, 89, 94, 96, 105, 107, 137, 137, 148, 148, 154, 154, 159, 160, 161, 167, 175, 177, 183, 188, 197, 202, 207, 212, 212, 214, 219, 225, 244, 250, 337, 343, 363, 393, 424, 438, 485, 485, 560, 560, 564, 569], "ζ = 1/2": [62, 62, 75, 75, 83, 83, 88, 88, 94, 94, 119, 119, 142, 142, 145, 145, 152, 152, 152, 152, 171, 171, 178, 178, 184, 184, 191, 191, 211, 211, 215, 215, 251, 251, 268, 268, 342, 342, 372, 372, 420, 420, 473, 473, 560, 560, 560, 560]}, "(0, 0, ζ)": {"ζ = 0": [0, 0, 0, 51, 57, 72, 74, 76, 88, 92, 95, 109, 117, 131, 132, 134, 138, 155, 155, 159, 160, 167, 175, 176, 183, 185, 187, 194, 201, 207, 207, 213, 216, 240, 259, 279, 327, 328, 342, 345, 433, 455, 502, 517, 560, 562, 587, 594], "ζ = 1/4*": [15, 20, 28, 44, 58, 60, 80, 82, 83, 86, 92, 104, 128, 129, 131, 140, 142, 150, 153, 159, 161, 164, 173, 174, 183, 184, 189, 194, 203, 206, 211, 213, 216, 233, 264, 277, 328, 328, 342, 345, 435, 451, 505, 515, 560, 561, 587, 592], "ζ = 1/2": [30, 30, 40, 40, 56, 56, 72, 72, 91, 91, 94, 94, 129, 129, 141, 141, 148, 148, 152, 152, 161, 161, 173, 173, 183, 183, 192, 192, 205, 205, 215, 215, 222, 222, 272, 272, 328, 328, 344, 344, 443, 443, 510, 510, 561, 561, 589, 589]}}, "density_of_states": {"bin_width_cm-1": 40, "percent_of_modes": [1, 9, 13, 17, 18, 11, 5, 0, 6, 2, 2, 5, 1, 0, 8, 0]}, "mean_frequency_cm-1": 229, "mean_frequency_by_element_cm-1": {"Ca": 189, "Fe": 183, "O": 410, "Se": 133}, "debye_temperature_of_the_mean_frequency_K": 439, "widest_gap_cm-1": 48, "branch_groups": [{"branches": 36, "range_cm-1": [0, 279], "kinetic_energy_percent": {"Se": 33, "Ca": 32, "Fe": 30}}, {"branches": 4, "range_cm-1": [327, 403], "kinetic_energy_percent": {"O": 84, "Ca": 14}}, {"branches": 4, "range_cm-1": [419, 517], "kinetic_energy_percent": {"O": 81, "Fe": 18}}, {"branches": 4, "range_cm-1": [560, 613], "kinetic_energy_percent": {"O": 86, "Fe": 13}}], "zero_point_energy_meV_per_atom": 42.5, "vibrational_free_energy_meV_per_atom": {"50 K": 42, "100 K": 39, "200 K": 23, "298 K": -3, "600 K": -122, "1000 K": -338}, "vibrational_entropy_J_per_K_mol_atoms": {"50 K": 2.8, "100 K": 9.4, "200 K": 20.8, "298 K": 29.2, "600 K": 45.4, "1000 K": 57.9}, "isochoric_heat_capacity_J_per_K_mol_atoms": {"50 K": 5.9, "100 K": 13.2, "200 K": 19.5, "298 K": 22.0, "600 K": 24.1, "1000 K": 24.6}, "isochoric_specific_heat_at_298_K_J_per_g_K": 0.461, "mean_on_site_force_constant_N_per_m": {"Ca": 95, "Fe": 162, "O": 178, "Se": 94}, "rms_displacement_along_one_axis_at_298_K_Å": {"Ca": 0.098, "Fe": 0.105, "O": 0.096, "Se": 0.097}, "rms_displacement_along_one_axis_at_0_K_Å": {"Ca": 0.051, "Fe": 0.049, "O": 0.058, "Se": 0.044}, "rms_displacement_by_axis_at_298_K_Å": {"Ca": {"a": 0.092, "b": 0.091, "c": 0.11}, "Fe": {"a": 0.103, "b": 0.101, "c": 0.11}, "O": {"a": 0.091, "b": 0.101, "c": 0.096}, "Se": {"a": 0.089, "b": 0.095, "c": 0.106}}}, "ground_state": {"method": "r²SCAN", "program": "dft", "energy_above_hull_meV_per_atom": 45, "magnetic_order": "antiferromagnetic"}, "notes_on_the_results": {"notes": ["The zone's boundary is listed only where a wave doubles the cell. The softest mode there has 43% of its kinetic energy on Se, 29% on Fe and 20% on Ca, and moves the atoms mostly along a.", "The forces are those of its calculated antiferromagnetic order at 0 K.", "The remaining notes are on the crystal's structure and ground state.", "Without a U, the gap in r²SCAN of a compound with moments on an open d shell can be several times too narrow."]}, "run_times": {"this_property": ["r²SCAN single point (16 atoms, 96 k-points, spin-polarised): 86 s on 4 vCPUs (AMD EPYC).", "r²SCAN single point, 64 runs (spin-polarised): from 27 s (16 atoms, 96 k-points) to 1.7 min (32 atoms, 48 k-points) on 16 vCPUs (AMD EPYC), summing to 74 min.", "PBEsol+U single point, 5 runs (16 atoms, spin-polarised): from 15 s (24 k-points, light settings) to 62 s (140 k-points) on 4 vCPUs (AMD EPYC), summing to 2.4 min.", "PBEsol+U search for the lowest filling of the orbitals, 2 runs (16 atoms, 8 k-points, spin-polarised, light settings): 11 to 34 s each on 4 vCPUs (AMD EPYC).", "PBEsol+U relaxation (16 atoms, 32 k-points, spin-polarised, 5 steps): 46 s on 4 vCPUs (AMD EPYC).", "PBEsol+U single point with band energies (16 atoms, 140 k-points, bands at 78 k-points, spin-polarised): 32 s on 16 vCPUs (AMD EPYC).", "PBEsol+U single point with band energies (16 atoms, 140 k-points, bands at 4 k-points, spin-polarised): 43 s on 4 vCPUs (AMD EPYC).", "PBEsol+U DFPT permittivity and Born charges with their ground state (16 atoms, 48 k-points, further k-points of its own for the field's response, spin-polarised): 95 s on 16 vCPUs (AMD EPYC).", "phonopy, phonon spectrum and thermal properties from given force constants (16 atoms): 3 s on 4 vCPUs (AMD EPYC).", "phonopy, phonon density of states from given force constants (16 atoms): 2 s on 4 vCPUs (AMD EPYC).", "phonopy, phonon dispersion from given force constants (16 atoms): 2 s on 4 vCPUs (AMD EPYC).", "Together these used 21 vCPU-hours."]}}